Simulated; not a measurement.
{"formula": "NaBiWO4(SeO4)", "space_group": "I-4", "property": "band gap under pressure", "method": {"name": "r²SCAN, from cells of slightly less and more volume with the shape and atoms relaxed, at 0 K", "program": "dft", "known_error": "In our tests of r²SCAN on nine mostly stiff crystals without moments, the gap's dE/d ln V was on average 1.0 eV from the measured one and its dE/dP 7 meV per GPa, though a soft crystal's error per GPa can be many times that."}, "notes": ["The slopes leave out spin–orbit coupling, which can change them.", "The remaining notes are on the crystal's structure and ground state.", "With spin–orbit coupling a gap in r²SCAN is usually too narrow, so it needn't be nearer the real one than the gap without."], "caution": "Some of these results are doubtful; see the notes after them.", "structure": {"cell": {"a": 5.202, "c": 11.557}, "sites": [["Na", "2a", 0, 0, 0], ["Bi", "2c", 0, 0.5, 0.25], ["W", "2b", 0, 0, 0.5], ["Se", "2d", 0, 0.5, 0.75], ["O", "8g", 0.1345, 0.2542, 0.4154], ["O", "8g", 0.1457, 0.7211, 0.8293]], "relaxed_in": "r²SCAN", "starting_structure": "a calculated one from the Open Quantum Materials Database"}, "values": {"gap_slope_with_pressure_meV_per_GPa": null, "gap_slope_with_log_volume_eV": null, "least_direct_gap_slope_with_log_volume_eV": null, "hydrostatic_bulk_modulus_GPa": 81.4}, "ground_state": {"method": "r²SCAN", "program": "dft", "energy_above_hull_meV_per_atom": 0, "band_gap_eV": 4.2, "band_gap_with_spin_orbit_eV": 3.4, "magnetic_order": "none"}, "notes_on_the_results": {"notes": ["With 2% less and more volume (steps of 0.02 in ln V), and the shape and atoms relaxed, the pressure changes by +1.72 and −1.54 GPa, which is a bulk modulus of 81.4 GPa. Each 1% of volume changes a by 0.33% and c by 0.35%.", "The r²SCAN gap changes by +15 meV when squeezed and by −25 meV when stretched. Those make no single slope. The squeezed side alone gives a dE/d ln V of −0.76 eV and the stretched side −1.25, and neither counts as a result.", "The least direct gap changes by +9 meV when squeezed and by −20 meV when stretched. Those make no single slope. The squeezed side alone gives a dE/d ln V of −0.45 eV and the stretched side −1.02, and neither counts as a result.", "The remaining notes are on the crystal's structure and ground state.", "Without spin–orbit coupling, a wide gap in r²SCAN of an oxide of Bi is typically within about 10% of the measured edge of absorption."]}, "run_times": {"this_property": ["r²SCAN relaxation in a fixed cell, 5 runs (12 atoms, 245 k-points): from 4 s (1 step) to 20 s (4 steps) on 16 vCPUs, summing to 61 s.", "r²SCAN single point with band energies, 3 runs (12 atoms, 75 k-points, bands at 27 k-points): 7 to 12 s each on 4 vCPUs, summing to 26 s.", "Together these used 18 vCPU-minutes."]}}